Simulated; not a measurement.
{"formula": "Sr3Ni3Ga8", "space_group": "Immm", "property": "orbital make-up of the electronic states", "method": {"name": "r²SCAN, with Löwdin's projections of the states", "program": "our DFT code", "known_error": "In our tests on 61 crystals, our DFT code and VASP agreed within 0.05 eV on a centre and 1 point on a share nine times in ten, but another choice of orbitals often changes a share by 10 to 60% of itself, and typically moves a centre by 0.1 eV, or by 0.3 for an early metal's d and 0.7 for a metal's p."}, "notes": ["Our DFT code projects the states on free atoms' orbitals, made orthogonal by Löwdin's method, and our own script averages over energy, so counts and shares are approximate.", "A shell's centre is the mean energy of the middle 80% of its filled states, over all its element's atoms, and its marks are the means around their 10% and 90% points. Its count includes its share of the bonds, so a formally empty shell has one too.", "Energies are from the Fermi level, and states are counted down to −12 eV, or −17 for Ga 4s and Ga 4p. A shell may have gaps between its marks, so its centre is a mean and needn't be a level. Weight in a distant band can pull a mark far out, and the centre too.", "Densities of states are of both spins, and are converged to about 5%, except beside narrow peaks and in dips. Those at the Fermi level are averaged over about 0.1 eV, so beside a steep edge they take in its tail.", "The rest of the states lies in shells that aren't named, such as most elements' outer s, or in no orbital, as between the atoms. Most metals' empty p shells aren't projected on, so their neighbours' counts and shares take in part of that weight.", "The empty d shell of Sr is projected on for the shares, and not for the counts.", "The d shell of Sr is wide enough to take in part of the neighbours' states, so its weight at the Fermi level can be too high."], "values": {"filled_shells": {"Ni 3d": {"electrons_per_atom": 9.0, "centre_eV": -1.66, "lower_mark_eV": -2.8, "upper_mark_eV": -0.8}, "Ga 4s": {"electrons_per_atom": 1.2, "centre_eV": -6.39, "lower_mark_eV": -9.3, "upper_mark_eV": -2.2}, "Ga 4p": {"electrons_per_atom": 2.4, "centre_eV": -2.94, "lower_mark_eV": -7.3, "upper_mark_eV": -0.6}}, "states_at_the_fermi_level_per_eV_per_atom": 0.28, "mean_states_per_eV_per_atom_in_ranges_from_the_fermi_level": {"−1.5 to 0 eV": 0.85, "−0.3 to 0 eV": 0.39, "0 to 0.3 eV": 0.28, "0 to 1.5 eV": 0.36}, "shares_at_the_fermi_level_percent": {"Ga 4p": 46, "Ni 3d": 26, "Sr 4d": 17, "Ga 4s": 5, "the rest": 5}, "states_at_the_fermi_level_per_eV_per_atom_of_its_element": {"Sr 4d": 0.23, "Ni 3d": 0.34, "Ga 4s": 0.025, "Ga 4p": 0.23}}, "structure": {"cell": {"a": 4.23, "b": 10.417, "c": 12.285}, "sites": [["Sr", "2a", 0, 0, 0], ["Sr", "4i", 0, 0, 0.3175], ["Ni", "2d", 0.5, 0, 0.5], ["Ni", "4h", 0, 0.2305, 0.5], ["Ga", "8l", 0, 0.2956, 0.1086], ["Ga", "8l", 0, 0.3382, 0.3273]], "relaxed_in": "r²SCAN", "starting_structure": "a calculated one from the Alexandria database"}, "ground_state": {"method": "r²SCAN", "program": "our DFT code", "energy_above_hull_meV_per_atom": 120, "magnetic_order": "none"}, "notes_on_the_results": {"notes": ["Within 1.5 eV of the Fermi level the density of states, per eV and atom and averaged over about 0.1 eV, is highest (1.79) at −1.35 eV. It stays above half of that from −2.03 to −1.07 eV, which reaches beyond those 1.5 eV. Within 1.5 eV of the Fermi level it is lowest (0.28) at +0.10 eV."]}, "run_times": {"this_property": ["Our DFT code, r²SCAN single point with density of states, 2 runs (14 atoms, 9×9×9 k-mesh, 17×17×17 k-mesh for the density of states): 2.2 to 4.2 min each on 16 vCPUs (Intel Xeon).", "Of these, the runs added for the analysis of the shells (methods run: r²SCAN) used 35 vCPU-minutes.", "Of these, the runs added for the analysis of the Fermi level (methods run: r²SCAN) used 67 vCPU-minutes.", "A calculation may also rest on runs that weren't added for it."]}}